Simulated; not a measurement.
{"formula": "Ti2PtGe2", "space_group": "C2/m", "property": "relaxed structure and formation energy", "method": {"name": "r²SCAN", "program": "dft", "known_error": "On alloys and other crystals with few anions or none in our tests, it missed measured formation enthalpies by 0.05 eV per atom and volumes by 1.5% on average. Its competing phases and elements may have used any of our builds. Put on one zero, their energies agreed within 0.13 meV per atom in nine of ten, but about one magnetic run in fifty ended in another state."}, "notes": ["The values with spin–orbit coupling rest on a further run, with no atom moved. All the others leave it out.", "The hull is built from a list of measured and predicted phases of these elements, in the same method. Most of those were relaxed by a learned potential and then loosely by DFT, which in a few left the potential's cell as it was.", "In our tests the cohesive energies of 22 transition metals missed by 0.4 eV per atom on average, and a compound carries its elements' errors in proportion.", "The states at the Fermi level are averaged over about 0.1 eV.", "A label such as Ti1 counts that element's sites, in the structure's order.", "The formation energy is relative to ω-Ti (lower in r²SCAN than its usual form), fcc Pt and diamond Ge.", "Our list of phases has no other structure of this formula, so none was compared."], "structure": {"cell": {"a": 9.713, "b": 3.949, "c": 9.398, "beta": 116.04}, "sites": [["Ti", "4i", 0.011, 0, 0.1848], ["Ti", "4i", 0.175, 0, 0.6019], ["Pt", "4i", 0.2916, 0, 0.1726], ["Ge", "4i", 0.361, 0, 0.942], ["Ge", "4i", 0.447, 0, 0.6071]], "relaxed_in": "r²SCAN", "before_relaxation": {"source": "a guess, made by putting other elements into a known structure and scaling its cell", "space_group": "C2/m", "cell": {"a": 9.736, "b": 3.915, "c": 9.55, "beta": 117.28}, "sites": [["Ti", "4i", 0.0028, 0, 0.1742], ["Ti", "4i", 0.1854, 0, 0.6054], ["Pt", "4i", 0.2842, 0, 0.1597], ["Ge", "4i", 0.3491, 0, 0.9382], ["Ge", "4i", 0.4697, 0, 0.6182]]}}, "values": {"formation_energy_eV_per_atom": -0.673, "energy_above_hull_meV_per_atom": 177, "cohesive_energy_eV_per_atom": 5.23, "band_gap_eV": 0.0, "states_at_fermi_level_per_eV_per_atom": 0.54, "unenhanced_sommerfeld_coefficient_mJ_per_K2_per_mol_of_atoms": 1.26, "density_g_per_cm3": 8.94, "volume_Å3_per_atom": 16.2, "magnetic_order": "none", "formation_energy_with_spin_orbit_eV_per_atom": -0.668, "band_gap_with_spin_orbit_eV": 0.0, "states_at_fermi_level_with_spin_orbit_per_eV_per_atom": 0.53, "dimensions_of_bonding": 3, "is_polar": false, "nearest_neighbours_Å": {"Pt–Ge": 2.42, "Ti–Ge": 2.62}, "neighbours": {"Ti1": "6 Ge (2 at 2.68, 2 at 2.86 and 2 at 2.88 Å), 3 Pt (1 at 2.78 and 2 at 2.87 Å) and 5 Ti at 3.23 to 3.52 Å [1 more Ge at 3.27 Å]", "Ti2": "6 Ge at 2.62 to 2.98 Å, 2 Pt at 2.81 Å and 7 Ti at 3.08 to 3.52 Å", "Pt": "4 Ge (2 at 2.42, 1 at 2.47 and 1 at 2.54 Å) and 5 Ti (1 at 2.78, 2 at 2.81 and 2 at 2.87 Å)", "Ge1": "3 Pt (2 at 2.42 and 1 at 2.54 Å), 1 Ge at 2.43 Å and 5 Ti (2 at 2.86, 2 at 2.88 and 1 at 2.90 Å)", "Ge2": "1 Pt at 2.47 Å, 7 Ti at 2.62 to 2.98 Å and 1 Ge at 2.63 Å"}, "shortest_distances_of_other_pairs_Å": {"Pt–Pt": 3.57}, "lowest_mixture_of_other_formulas": [{"formula": "TiPtGe", "space_group": "F-43m", "share_of_atoms": 0.6, "formation_energy_eV_per_atom": -0.974, "structure_is_from": "the Materials Project"}, {"formula": "Ti5Ge4", "space_group": "Pnma", "share_of_atoms": 0.36, "formation_energy_eV_per_atom": -0.737, "structure_is_from": "the Materials Project"}, {"formula": "Ge", "share_of_atoms": 0.04}], "energy_above_that_mixture_meV_per_atom": 177}, "notes_on_the_results": {"notes": ["DFT reaches this structure both by itself and after a learned potential has taken the relaxation's first steps. No distortion of lower symmetry was looked for, except any that an order of spins or orbitals brings, so the crystal may be unstable against one.", "No lower state came from starting with parallel or opposed spins."]}, "run_times": {"relaxation_and_ground_state": ["The learned potential PET-MAD, first guess at the structure, which DFT may not use (10 atoms): 11 s on 4 vCPUs (AMD EPYC).", "r²SCAN single point, 6 runs (10 atoms): from 12 s (240 k-points, light settings) to 27 s (64 k-points, spin-polarised) on 4 vCPUs (AMD EPYC), summing to 92 s.", "r²SCAN single point, 9 runs: from 7 s (10 atoms, 240 k-points, spin-polarised, light settings) to 34 s (20 atoms, 120 k-points, spin-polarised, light settings) on 16 vCPUs (AMD EPYC), summing to 2.7 min.", "r²SCAN relaxation, 3 runs (10 atoms): from 9 s to 19 s (both of those: 120 k-points, spin-polarised, 6 steps) on 16 vCPUs (AMD EPYC), summing to 46 s.", "r²SCAN single point with band energies (10 atoms, 288 k-points, bands at 432 k-points): 20 s on 16 vCPUs (AMD EPYC).", "r²SCAN single point with density of states (10 atoms, 135 k-points, 1,080-point k-mesh for the density of states): 11 s on 16 vCPUs (AMD EPYC).", "r²SCAN+SOC single point with density of states (10 atoms, 135 k-points, 1,080-point k-mesh for the density of states): 42 s on 16 vCPUs (AMD EPYC).", "Together these used 81 vCPU-minutes."]}}